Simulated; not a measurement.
{"formula": "Ni3Rh4Si", "space_group": "I4/mmm", "property": "magnetocrystalline anisotropy and orbital moments", "method": {"name": "r²SCAN with spin–orbit coupling, in the projected form, by second variation, summed by tetrahedra", "program": "dft", "known_error": "On 20 ferromagnetic metals in our tests, given their measured structures and orders, it had the measured easy direction for 16 and the anisotropy constant within a factor of two for 10, but another order can reverse its sign. r²SCAN has no unique form for spins that can tilt. On 60 random magnets with small cells, in the DFT code but with smearing, older PAW data and coarser k-meshes, the spin–orbit part in its multicollinear form, which we trust less, differed from the projected form's by a median of 21%, and had the other sign for 6. In the projected form, second variation came within 10% of self-consistent runs for 56 of the 58 of those that had both."}, "notes": ["The anisotropy field is 2K/M, the magnetic hardness is √(K/μ₀M²), and the bound on the energy product is for a coercivity as large as that field.", "The anisotropy is for 0 K, and includes the dipolar energy. We haven't tested the orbital moments against measurements.", "The remaining notes are on the crystal's structure and ground state.", "r²SCAN can give a metal moments that are too large, or that the real one lacks, and can choose the wrong order."], "caution": "The crystal's structure or ground state is in some doubt; see the notes after the results.", "values": {"anisotropy_constant_MJ_per_m3": 0.15, "anisotropy_energy_meV_per_magnetic_atom": 0.03, "easy_axis": "c", "direction_is_clear_of_the_k_point_error": true, "anisotropy_field_T": 1.5, "magnetic_hardness_parameter": 1.71, "bound_on_the_energy_product_kJ_per_m3": 12, "spin_magnetisation_T": 0.25, "orbital_moments_μB": {"spins along c": {"Ni1": 0.049, "Ni2": 0.093, "Rh": 0.008}, "spins along a": {"Ni1": 0.056, "Ni2": 0.073, "Rh": 0.016}}}, "structure": {"cell": {"a": 4.007, "c": 12.357}, "sites": [["Ni", "2a", 0, 0, 0], ["Ni", "4e", 0, 0, 0.2471], ["Rh", "8g", 0, 0.5, 0.1197], ["Si", "2b", 0, 0, 0.5]], "relaxed_in": "r²SCAN", "starting_structure": "a calculated one from the Alexandria database"}, "ground_state": {"method": "r²SCAN", "program": "dft", "energy_above_hull_meV_per_atom": 68, "magnetic_order": "ferrimagnetic", "kind_of_order_is_decided_in_this_method": false}, "notes_on_the_results": {"notes": ["In the calculated order, spins are parallel out to 2.83 Å, and opposed in all of the Ni1–Ni2 pairs at 3.05 Å and in none of the Ni1–Ni1 pairs at 4.01 Å. An element's sites are numbered as they come in the structure. The real crystal's pattern can be another.", "Spin–orbit coupling is added to the collinear state by second variation. In r²SCAN the spin moments within atomic spheres are Ni1 −0.78, Ni2 1.06, Rh 0.23 μB.", "The easy axis is c. Spins at right angles to it, along a, cost 0.0299 meV per magnetic atom more, so K = 0.145 MJ/m³, to within about 0.044 from the k-points and how they are summed.", "In meV per magnetic atom, the energy along a less that along c is made of +0.057 from spin–orbit coupling in second variation with smearing, −0.018 from removing the smearing and −0.009 from the dipolar fields between the atoms (without a sample's shape). Half the change in each element's spin–orbit energy is Ni +0.114, Rh −0.052, Si +0.001. That splits what two elements cause together equally between them, and would add up to the first part if second order were exact.", "Orbital moments are means over a site's atoms, projected on orthogonalised (Löwdin) atomic orbitals, in second variation, and positive where parallel to the atom's spin.", "The dipolar part is summed over the spin density of the run without spin–orbit coupling. It leaves out each atom's field on itself, taking an atom to be all the points that lie nearest to it.", "In its projected form, r²SCAN sees the spin density only along the direction that is being tested, so a tilt of the spins away from that direction has no exchange field.", "The finest k-mesh has 13,122 points. The directions' energies are summed on it by tetrahedra, which have no smearing but converge more slowly with the k-mesh. The density, the spin and orbital moments and the elements' shares have a Gaussian smearing of 0.1 eV. The PAW data and the cutoff, of 528 eV, are the defaults of the DFT code.", "The remaining notes are on the crystal's structure and ground state.", "The magnetic order is undecided, since the lowest states are too close to rank with confidence."]}, "run_times": {"this_property": ["r²SCAN single point (8 atoms, 486 k-points, spin-polarised): 39 s on 4 vCPUs (Intel Xeon).", "NumPy and SciPy, dipolar sum over the spin density: 6 s on 4 vCPUs (Intel Xeon).", "r²SCAN single point with force-theorem magnetic anisotropy, continued from the converged state, 2 runs (8 atoms, 486 k-points, spin-polarised): 6.4 min (3,888-point k-mesh for the non-self-consistent bands) and 13 min (13,122-point k-mesh for the non-self-consistent bands) on 4 vCPUs (Intel Xeon).", "Together these used 80 vCPU-minutes."]}}